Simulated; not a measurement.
{"formula": "Mn5VO12", "space_group": "C2/m", "property": "Bader charges", "method": {"name": "r²SCAN+U+rVV10 (U = 1.7 eV on Mn and 1 eV on V), with Bader's analysis of the density", "program": "our DFT code", "known_error": "In our tests on over 100 crystals, our DFT code's and VASP's mean charges of an element differed by 0.01 e in the median, and by about 0.3 e at most, in perchlorates, where our DFT code's match a calculation with all the electrons."}, "notes": ["Sites are numbered by element in the order of the structure's list, and are given only where an element's atoms differ by 0.05 e or more.", "A Bader charge is not an oxidation state: in a salt it's usually smaller, and in an alloy it also counts how the atoms share the space.", "Our own script averages the atoms' charges, and gives any maximum of the density on a bond between two like atoms of a non-metal or metalloid to those atoms.", "The remaining notes are on the crystal's structure and ground state.", "In our tests on oxides, the gap in r²SCAN with a U missed measured ones by 0.5 eV on average, and was about as often too wide as too narrow.", "r²SCAN+U+rVV10 can choose the wrong magnetic order, or give one to a crystal that really has none."], "caution": "The crystal's structure or ground state is in some doubt; see the notes after the results.", "values": {"mean_charges_e": {"Mn": 1.99, "V": 2.22, "O": -1.01}, "charges_of_unlike_sites_e": {"O1": -1.05, "O2": -1.0, "O3": -1.02, "O4": -1.0}, "mean_basin_volumes_Å3": {"Mn": 6.8, "V": 6.8, "O": 12.4}}, "structure": {"cell": {"a": 4.954, "b": 8.668, "c": 8.963, "beta": 79.86}, "sites": [["Mn", "2a", 0, 0, 0], ["Mn", "4g", 0, 0.3333, 0], ["Mn", "4h", 0, 0.1679, 0.5], ["V", "2d", 0, 0.5, 0.5], ["O", "4i", 0.2048, 0, 0.3938], ["O", "4i", 0.3679, 0, 0.8932], ["O", "8j", 0.2012, 0.3285, 0.3914], ["O", "8j", 0.1322, 0.1666, 0.1066]], "relaxed_in": "r²SCAN+U+rVV10 (U = 1.7 eV on Mn and 1 eV on V)", "starting_structure": "a calculated one from the Materials Project"}, "ground_state": {"method": "r²SCAN+U+rVV10", "program": "our DFT code", "energy_above_hull_meV_per_atom": 117, "magnetic_order": "ferromagnetic", "kind_of_order_is_decided_in_this_method": false}, "notes_on_the_results": {"notes": ["The remaining notes are on the crystal's structure and ground state.", "The magnetic order is undecided, since the lowest states are too close to rank with confidence."]}, "run_times": {"this_property": ["Our DFT code, r²SCAN+U+rVV10 single point with Bader charges (18 atoms, 224 k-points, spin-polarised): 74 s on 16 vCPUs (AMD EPYC)."]}}